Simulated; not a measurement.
{"formula": "ZnBe2S3", "space_group": "Fdd2", "property": "point defect", "of": {"defect": "F on S's site", "site": ["S", "16b", 0.0161, 0.4212, 0.6233]}, "method": {"name": "r²SCAN supercell at one k-point, searched from several starting structures in PBEsol, corrected for its size, and set against HSE06's band edges", "program": "VASP 6.6.1, with our DFT code for the band edges and the permittivity, and pydefect 0.10.1 for the correction"}, "notes": ["The remaining notes are on the crystal's structure and ground state.", "The gap in r²SCAN is typically 20 to 30% too narrow, by our tests."], "caution": "Some of these results are doubtful; see the notes after them.", "structure": {"cell": {"a": 7.148, "b": 21.424, "c": 10.031}, "sites": [["Zn", "16b", 0.0017, 0.1696, 0], ["Be", "8a", 0, 0, 0.0005], ["Be", "8a", 0, 0, 0.4999], ["Be", "16b", 0.0009, 0.1656, 0.4991], ["S", "16b", 0.0018, 0.2576, 0.1332], ["S", "16b", 0.0161, 0.4212, 0.6233], ["S", "16b", 0.0162, 0.0825, 0.6174]], "relaxed_in": "r²SCAN", "starting_structure": "a calculated one from the Alexandria database"}, "values": {"host_band_gap_eV": 4.1, "stable_charges": [1, -1], "transition_levels": [{"charges": "+1/-1", "above_valence_band_eV": 2.69, "below_conduction_band_eV": 1.41}], "formation_energy_with_fermi_level_at_valence_band_top_eV": {"+1": -0.33, "0": 2.52, "-1": 5.05}, "formation_energy_with_fermi_level_in_mid_gap_eV": 1.72, "growth_for_these_energies": {"favours_the_defect": "most", "chemical_potentials_from_elements_at_0_K_eV": {"F": -5.01, "S": -1.96}, "in_equilibrium_with": ["the phases into which the crystal would decompose, in its place", "elemental Zn", "solid BeS from the Materials Project", "solid ZnS from the Materials Project", "solid BeF₂ from the Materials Project"]}, "capture_of_a_carrier": {"charge_before": -1, "captures": "hole", "zero_phonon_line_eV": 2.53, "relaxation_energy_eV": 0.72, "mean_phonon_energy_meV": 36, "huang_rhys_factor": 19.8, "classical_barrier_to_nonradiative_capture_eV": 1.14, "emission_peak_if_radiative_eV": 1.81, "emission_width_at_300_K_eV": 0.49}}, "ground_state": {"method": "r²SCAN", "program": "our DFT code", "energy_above_hull_meV_per_atom": 19, "magnetic_order": "none"}, "notes_on_the_results": {"notes": ["Charges from +1 to −1 were calculated, in a supercell of 72 atoms whose images lie 10.0 Å apart. There, at one mean-value k-point, away from Γ, VASP relaxed 14 defect structures with PBEsol, and then, with r²SCAN, the best at each charge that the defect held. A relaxation stops, often at its first step in the second functional, once it is predicted to gain under 4 meV more in the first or 8 meV in the second, and that gain is counted. One that runs out of steps may have up to 50 meV left. The size correction (after Kumagai and Oba) uses a static permittivity of 7.7 to 7.8 by axis. Of three sites it is on the one that is lowest at a charge of +1, by 0.09 and 0.18 eV in PBEsol. Its other charges were started only there, and on another site its levels may differ.", "Aligned by the mean electrostatic potential, HSE06's valence-band top lies 0.46 eV below r²SCAN's, and its conduction-band bottom 0.09 eV above r²SCAN's, whose gap is 3.56 eV with the supercell's settings. Unless it is said below, a deep level stays put while those edges move, so its depth changes by that edge's shift.", "The level (+1/−1) takes more than one electron at once (negative U), and there the charge 0 lies 0.16 eV higher.", "At a charge of +1, it has 2 Be at 1.66 Å, where S had 2 Be at 2.09 Å and 2 Zn at 2.30 Å (of which 2 Zn are now 3.04 to 3.17 Å away), and lies 0.5 Å off the site. At a charge of −1, it has 2 Be at 1.60 Å, where S had 2 Be at 2.09 Å and 2 Zn at 2.30 Å (of which 2 Zn are now 2.73 to 2.82 Å away), and lies 1.0 Å off the site.", "These energies put the crystal 19 meV per atom above its competing phases of other formulas, which is within the functional's error, so it is taken as level with them, which narrows the chemical potentials' range or fixes them.", "At a charge of −1 the defect can capture a hole from the valence-band top, which frees 2.53 eV. The atoms then move, by 3.9 amu^½ Å in mass-weighted distance, and give 0.72 eV to phonons, so the emission peaks at 1.81 eV. Of that relaxation, 0.11 eV is the correction for the cell's size, mostly for the ions' polarisation beyond it. The motion and its forces are only those within the cell. By the forces that set off that motion, the phonons' mean energy is 36 meV, and so the Huang–Rhys factor is 20. That makes the band 0.38 eV wide at half its height in the cold, and 0.49 eV at 300 K. The two states' parabolas cross 1.1 eV up, which is the classical barrier to capture without light. Any error in HSE06's gap passes into these energies. This capture is at the level (0/−1), 2.53 eV above the valence-band top and 1.57 eV below the conduction-band bottom. That isn't among the levels above, since the state at a charge of 0 misses being stable by 0.16 eV where it comes nearest. In that state, with one unpaired electron and 54% of the atoms' spin on two Zn, it has 2 Be at 1.64 Å, where S had 2 Be at 2.09 Å and 2 Zn at 2.30 Å (of which 2 Zn are now 2.70 to 2.80 Å away), and lies 0.8 Å off the site. Stiff modes rule the phonons' mean energy, so the Huang–Rhys factor is a lower bound. In our tests in GaN, this method's emission peaks were 0.15 to 0.9 eV too low.", "F₂ is taken as no richer than at 1000 K and 1 bar, and all else is at 0 K. With the Fermi level less than 0.33 eV above the valence-band top its energy is below zero, so it would form until it had pushed the Fermi level back.", "Only the nearest neighbours are listed, so longer bonds may be left out. HSE06 often makes so wide a gap too narrow, by a few tenths of an eV or, in the widest, by over 2 eV, so levels may lie further from one edge or both than is given, and one just inside the true gap may be missed. The edges' error also passes into the formation energies of charged states, and of those with a shallow or localised carrier."], "on_the_method": {"known_error": "Twenty donors' levels were 0.15 eV from measured ones on average, but the seven deeper than 0.1 eV were 0.4 off and the worst 1.4; formation energies were 0.5 eV off for Schottky and Frenkel pairs, nearly all in halides, and a like calculation of neutral oxygen vacancies was 0.8 eV off."}}, "run_times": {"this_property": ["Our DFT code, r²SCAN single point (24 atoms, 32 k-points): 13 s on 4 vCPUs (Intel Xeon).", "Our DFT code, HSE06 single point with band energies (24 atoms, 15 k-points, bands at 1 k-point): 45 s on 16 vCPUs (AMD EPYC).", "Our DFT code, r²SCAN single point with band energies (24 atoms, 63 k-points, bands at 4 k-points): 18 s on 4 vCPUs (Intel Xeon).", "Our DFT code, r²SCAN DFPT Γ-point phonons, permittivity and Born charges with their ground state (24 atoms, 32 k-points, further k-points of its own for the field's response): 78 s on 16 vCPUs (AMD EPYC).", "pydefect, finite-size charge corrections, 14 runs: 2 to 5 s each on 4 vCPUs, summing to 50 s.", "Its runs, timed or not, include those on the perfect crystal, and any on an element, but not those behind its hull of competing phases."]}}